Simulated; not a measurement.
{"formula": "Hf4SiC2S", "space_group": "P-6m2", "property": "relaxed structure and formation energy", "method": {"name": "r²SCAN", "program": "dft", "known_error": "On alloys and other crystals with few anions or none in our tests, it missed measured formation enthalpies by 0.05 eV per atom and volumes by 1.5% on average. Its competing phases and elements may have used any of our builds. Put on one zero, their energies agreed within 0.13 meV per atom in nine of ten, but about one magnetic run in fifty ended in another state."}, "notes": ["A learned potential took the relaxation's first steps, and DFT finished it. No distortion of lower symmetry was looked for, except any that an order of spins or orbitals brings, so the crystal may be unstable against one.", "The values with spin–orbit coupling rest on a further run, with no atom moved. All the others leave it out.", "The hull is built from a list of measured and predicted phases of these elements, in the same method. Most of those were relaxed by a learned potential and then loosely by DFT, which in a few left the potential's cell as it was.", "In our tests the cohesive energies of 22 transition metals missed by 0.4 eV per atom on average, and a compound carries its elements' errors in proportion.", "The states at the Fermi level are averaged over about 0.1 eV.", "A label such as Hf1 counts that element's sites, in the structure's order.", "Our list of phases has no other structure of this formula, so none was compared."], "structure": {"cell": {"a": 3.327, "c": 12.673}, "sites": [["Hf", "2g", 0, 0, 0.3568], ["Hf", "2h", "1/3", "2/3", 0.1618], ["Si", "1a", 0, 0, 0], ["C", "2i", "2/3", "1/3", 0.2607], ["S", "1d", "1/3", "2/3", 0.5]], "relaxed_in": "r²SCAN", "before_relaxation": {"source": "a calculated one from the Open Quantum Materials Database", "space_group": "P-6m2", "cell": {"a": 3.326, "c": 12.741}, "sites": [["Hf", "2g", 0, 0, 0.3572], ["Hf", "2h", "1/3", "2/3", 0.1624], ["Si", "1a", 0, 0, 0], ["C", "2i", "2/3", "1/3", 0.2603], ["S", "1d", "1/3", "2/3", 0.5]]}}, "values": {"formation_energy_eV_per_atom": -1.154, "energy_above_hull_meV_per_atom": 82, "cohesive_energy_eV_per_atom": 7.19, "band_gap_eV": 0.0, "states_at_fermi_level_per_eV_per_atom": 0.38, "unenhanced_sommerfeld_coefficient_mJ_per_K2_per_mol_of_atoms": 0.88, "density_g_per_cm3": 10.91, "volume_Å3_per_atom": 15.18, "magnetic_order": "none", "formation_energy_with_spin_orbit_eV_per_atom": -1.154, "band_gap_with_spin_orbit_eV": 0.0, "states_at_fermi_level_with_spin_orbit_per_eV_per_atom": 0.37, "dimensions_of_bonding": 3, "is_polar": false, "nearest_neighbours_Å": {"Hf–C": 2.27, "Hf–S": 2.64, "Hf–Si": 2.81}, "neighbours": {"Hf1": "3 C at 2.27 Å, 3 S at 2.64 Å and 10 Hf (3 at 3.13, 6 at 3.33 and 1 at 3.63 Å) [HfC₃S₃ octahedron, angles 78 to 94°]", "Hf2": "3 C at 2.29 Å, 3 Si at 2.81 Å and 9 Hf (3 at 3.13 and 6 at 3.33 Å)", "Si": "6 Hf at 2.81 Å [distorted trigonal prism]", "C": "6 Hf (3 at 2.27 and 3 at 2.29 Å)", "S": "6 Hf at 2.64 Å"}, "shortest_distances_of_other_pairs_Å": {"Si–Si": 3.33}, "lowest_mixture_of_other_formulas": [{"formula": "Hf3C2S", "space_group": "P6_3/mmc", "share_of_atoms": 0.75, "formation_energy_eV_per_atom": -1.362, "structure_is_from": "OQMD"}, {"formula": "HfSi", "space_group": "Pnma", "share_of_atoms": 0.25, "formation_energy_eV_per_atom": -0.857, "structure_is_from": "the Materials Project"}], "energy_above_that_mixture_meV_per_atom": 82}, "notes_on_the_results": {"notes": ["Through its 3 C and 3 S, Hf1 shares a face with 1 Hf, edges with 9 Hf, and corners with 9 Hf (Hf–C/S–Hf 137 to 179°). Through its 3 C, Hf2 shares edges with 3 Hf, and corners with 9 Hf (Hf–C–Hf 93 to 179°). That count leaves out Si.", "The formation energy is relative to hcp Hf, diamond Si, graphite and orthorhombic S₈.", "No lower state came from starting with parallel spins. The first, coarse run had moments, which died in the relaxation."]}, "run_times": {"relaxation_and_ground_state": ["The learned potential PET-MAD, first guess at the structure, which DFT may not use (8 atoms): 10 s on 4 vCPUs (AMD EPYC).", "r²SCAN single point, 5 runs (8 atoms): from 10 s (363 k-points, light settings) to 25 s (900 k-points) on 4 vCPUs (AMD EPYC), summing to 78 s.", "r²SCAN relaxation, 3 runs (8 atoms): from 12 s (363 k-points, spin-polarised, 5 steps) to 13 s (900 k-points, 4 steps) on 16 vCPUs (AMD EPYC), summing to 37 s.", "r²SCAN single point with band energies (8 atoms, 432 k-points, bands at 184 k-points): 34 s on 4 vCPUs (AMD EPYC).", "r²SCAN single point with density of states (8 atoms, 243 k-points, 1,944-point k-mesh for the density of states): 26 s on 4 vCPUs (AMD EPYC).", "r²SCAN+SOC single point with density of states (8 atoms, 243 k-points, 1,944-point k-mesh for the density of states): 28 s on 16 vCPUs (AMD EPYC).", "Together these used 27 vCPU-minutes."]}}